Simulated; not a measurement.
{"material": "amorphous Sb₁₂Ge₁₁As₆Te₇₁", "nominal_atomic_percent": {"As": 6.0, "Ge": 11.0, "Sb": 12.0, "Te": 71.0}, "how_its_cells_were_made": "A learned potential (a NEP) cooled 6 melts of about 100 atoms (starting temperature 1200 K) at 0.7 K/ps, under 0.3 GPa, and another, PET-MAD, annealed them. VASP, in r²SCAN+rVV10 without spin, then relaxed each glass's atoms and volume at 0 K. The melts were cooled under a load, which was chosen to bring six trial glasses near their measured densities. So fast a quench leaves more disorder than a real glass has, and the composition may really crystallise or unmix.", "cell": "Number 6 of 6. One cell's values scatter about the glass's.", "atoms_in_the_cell": {"As": 6, "Ge": 11, "Sb": 12, "Te": 71}, "structure": {"method": "A learned potential's quench, last relaxed in r²SCAN+rVV10 by our DFT code.", "cubic_cell_side_angstrom": 15.023, "positions_angstrom": {"As": [[1.29, 13.7, 10.19], [7.16, 4.73, 10.91], [1.7, 0.5, 8.57], [5.94, 5.21, 0.02], [14.44, 1.27, 12.12], [12.74, 10.07, 11.4]], "Ge": [[6.53, 2.97, 4.06], [7.32, 9.14, 0.97], [8.52, 9.71, 11.73], [11.64, 9.57, 14.78], [4.95, 14.03, 9.57], [9.42, 0.6, 1.55], [7.9, 3.65, 14.97], [10.15, 2.53, 10.23], [2.32, 3.92, 2.26], [5.51, 11.38, 2.99], [6.12, 2.31, 7.82]], "Sb": [[13.82, 1.23, 3.6], [10.26, 10.88, 3.89], [11.88, 3.73, 6.61], [0.55, 7.55, 12.81], [13.0, 12.97, 6.02], [2.8, 10.45, 0.48], [8.3, 5.48, 6.73], [10.54, 9.09, 8.21], [1.0, 14.86, 0.85], [1.51, 10.36, 4.04], [4.57, 8.48, 12.32], [3.75, 5.45, 5.81]], "Te": [[6.47, 5.7, 4.37], [6.1, 8.0, 8.48], [1.11, 12.3, 13.73], [10.67, 4.79, 9.1], [11.33, 8.31, 2.05], [7.57, 2.05, 10.43], [4.98, 8.89, 2.23], [14.08, 12.55, 9.34], [5.5, 15.0, 0.69], [6.2, 10.39, 10.28], [14.24, 10.09, 15.02], [10.83, 6.16, 5.56], [1.81, 1.46, 3.19], [1.12, 4.12, 14.97], [8.82, 14.24, 9.88], [5.58, 4.97, 8.82], [11.99, 4.47, 1.3], [13.36, 4.05, 3.7], [12.21, 14.67, 11.82], [14.05, 5.5, 7.2], [2.02, 6.72, 9.21], [2.05, 9.2, 10.96], [1.93, 6.16, 3.7], [12.51, 13.2, 3.16], [6.6, 13.23, 11.45], [0.51, 8.21, 5.54], [7.43, 7.86, 13.68], [13.38, 3.75, 12.17], [4.94, 11.4, 5.56], [2.86, 7.46, 14.51], [12.33, 10.01, 5.67], [10.77, 11.23, 10.05], [7.2, 14.65, 2.9], [3.8, 1.31, 10.03], [0.84, 12.52, 5.78], [11.51, 8.05, 12.66], [13.91, 10.39, 2.84], [4.88, 10.96, 13.68], [4.36, 14.15, 5.67], [9.62, 4.87, 13.41], [7.38, 1.25, 13.98], [6.56, 14.41, 7.47], [0.07, 10.28, 7.9], [13.68, 1.32, 0.34], [10.8, 0.42, 3.98], [3.17, 12.15, 9.22], [2.47, 1.18, 13.88], [13.56, 8.36, 9.6], [1.03, 5.05, 11.54], [1.52, 4.3, 7.51], [3.52, 8.29, 7.22], [3.51, 12.87, 2.12], [8.28, 10.73, 7.26], [14.27, 6.06, 0.59], [3.48, 13.67, 13.0], [8.41, 2.68, 6.28], [4.25, 2.5, 5.73], [5.08, 4.66, 12.58], [9.48, 12.94, 5.82], [11.27, 0.7, 8.83], [14.04, 0.76, 6.39], [4.81, 3.32, 1.57], [7.79, 11.77, 1.63], [9.08, 3.21, 2.27], [8.7, 7.27, 2.34], [12.13, 13.98, 14.67], [8.27, 8.99, 4.93], [14.98, 2.11, 9.68], [10.19, 11.61, 14.25], [10.81, 2.29, 12.83], [8.82, 7.56, 10.14]]}}, "density": {"method": "The volume that VASP's r²SCAN+rVV10 gave after the learned potential's quench.", "known_error": "It was about 4% under the measured density in 32 chalcogenide glasses and films.", "g_per_cm3": 5.76}, "thermal_conductivity": {"method": "Calculated by the harmonic theory of Allen and Feldman, in r²SCAN+rVV10 without spin, by our plane-wave PAW DFT code. That relaxed the cell's atoms again at its volume, to 0.003 eV/Å, and found its force constants by perturbation theory, at 300 eV and Γ. They were interpolated to 4×4×4 wavevectors. The long-ranged forces of the Born charges are left out in this cell, where the filled and empty levels at that k-point, which may be a defect's, lie within 0.5 eV, and the levels there are smeared by 0.05 eV. A mode's diffusivity sums its couplings to the others by the heat flux, and we gave that sum's delta function a Gaussian's standard deviation of 0.28 meV, which is four spacings of the lower half of the modes. The modes have Bose–Einstein statistics, and the structure is frozen at every temperature. Anharmonicity, the long free paths of sound waves, any electrons' heat and a film's interfaces are left out.", "known_error": "It usually reads low, and it failed its check on changes. For about 35 chalcogenide glasses and films at room temperature, it gave a median of about 0.75 of the measured value, and 0.6 to 1.15 for eight in ten. Most bulk selenides read about 0.7, as did Ge₂Sb₂Te₅, the best-measured film, while one laboratory's films and two Te-rich glasses mostly read high. It followed the changes among bulk Ge–Ga–Se glasses, but among like tellurides it did worse than assuming none. Other temperatures are unchecked, and many such glasses soften or crystallise below 600 K.", "cautions": ["Some of these results are doubtful; see the notes after them."], "at_300_k_w_per_m_k": 0.159, "along_x_y_and_z_at_300_k_w_per_m_k": [0.167, 0.154, 0.155], "by_temperature_w_per_m_k": {"100 K": 0.15, "150 K": 0.155, "200 K": 0.157, "250 K": 0.158, "300 K": 0.159, "400 K": 0.159, "500 K": 0.159, "600 K": 0.16}, "notes_on_the_results": {"cautions": ["In this cell, some interpolated modes away from Γ are imaginary, and are left out."]}}, "run_times": ["r²SCAN+rVV10 relaxation, perturbation theory and Allen–Feldman sums in our DFT code (100 atoms): 3,148 s on 16 vCPUs (AMD EPYC)."]}